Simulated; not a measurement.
{"formula": "NaNbO(SeO3)2", "space_group": "Cmc2_1", "property": "relaxed structure and formation energy", "method": {"name": "r²SCAN+rVV10", "program": "dft", "known_error": "On layered crystals in our tests, it missed measured formation enthalpies by 0.08 eV per atom and volumes by 1.9% on average. Its competing phases and elements may have used any of our builds. Put on one zero, their energies agreed within 0.13 meV per atom in nine of ten, but about one magnetic run in fifty ended in another state."}, "notes": ["A learned potential took the relaxation's first steps, and DFT finished it. No distortion of lower symmetry was looked for, except any that an order of spins or orbitals brings, so the crystal may be unstable against one.", "The hull is built from a list of measured and predicted phases of these elements, in the same method. Most of those were relaxed by a learned potential and then loosely by DFT, which in a few left the potential's cell as it was.", "In our tests the cohesive energies of 22 transition metals missed by 0.4 eV per atom on average, and a compound carries its elements' errors in proportion.", "A label such as O1 counts that element's sites, in the structure's order.", "The formation energy is relative to bcc Na, bcc Nb, trigonal Se and O₂ molecules.", "Our list of phases has no other structure of this formula, so none was compared.", "In a wide-gap oxide of Ti, V, Nb, Ta, Mo or W, the gap in r²SCAN+rVV10 is typically 0 to 15% below the measured edge of absorption, by our tests."], "structure": {"cell": {"a": 10.868, "b": 7.574, "c": 7.326}, "sites": [["Na", "4a", 0, 0.0304, 0], ["Nb", "4a", 0, 0.4871, 0.466], ["Se", "8b", 0.2069, 0.2259, 0.7377], ["O", "4a", 0, 0.411, 0.2301], ["O", "8b", 0.1281, 0.3268, 0.9189], ["O", "8b", 0.1293, 0.3225, 0.5526], ["O", "8b", 0.1406, 0.03, 0.7416]], "relaxed_in": "r²SCAN+rVV10", "before_relaxation": {"source": "a calculated one from the Materials Project", "space_group": "Cmc2_1", "cell": {"a": 11.308, "b": 7.868, "c": 7.516}, "sites": [["Na", "4a", 0, 0.02, 0], ["Nb", "4a", 0, 0.4881, 0.4642], ["Se", "8b", 0.2006, 0.2348, 0.7383], ["O", "4a", 0, 0.4129, 0.2332], ["O", "8b", 0.125, 0.3313, 0.9201], ["O", "8b", 0.1262, 0.3272, 0.5542], ["O", "8b", 0.1397, 0.0411, 0.7424]]}}, "values": {"formation_energy_eV_per_atom": -1.73, "energy_above_hull_meV_per_atom": 0, "cohesive_energy_eV_per_atom": 4.75, "band_gap_eV": 3.17, "gap_is_direct": false, "least_direct_gap_eV": 3.19, "density_g_per_cm3": 4.25, "volume_Å3_per_atom": 13.7, "magnetic_order": "none", "dimensions_of_bonding": 2, "is_polar": true, "nearest_neighbours_Å": {"Se–O": 1.65, "Nb–O": 1.82, "Na–O": 2.38}, "neighbours": {"Na": "8 O (6 at 2.38 to 2.71 and 2 at 3.04 Å) [1 more O at 3.34 Å]", "Nb": "6 O at 1.82 to 2.08 Å [NbO₆ octahedron, uneven bonds, angles 84 to 96°]", "Se": "3 O (1 at 1.65, 1 at 1.75 and 1 at 1.76 Å) [SeO₃ trigonal pyramid]", "O1": "2 Nb at 1.82 and 2.08 Å (140° apart)", "O2": "1 Se at 1.75 Å, 1 Nb at 2.01 Å (Se–O–Nb 141°) and 1 Na at 2.71 Å", "O3": "1 Se at 1.76 Å, 1 Nb at 1.98 Å (Se–O–Nb 148°) and 1 Na at 3.04 Å", "O4": "1 Se at 1.65 Å and 2 Na at 2.38 and 2.43 Å"}, "shortest_distances_of_other_pairs_Å": {"Na–Se": 3.31, "Na–Nb": 3.66, "Nb–Nb": 3.67, "Na–Na": 3.69}, "lowest_mixture_of_other_formulas": [{"formula": "Na2Nb4O7(SeO3)4", "space_group": "P-1", "share_of_atoms": 0.659, "formation_energy_eV_per_atom": -2.028, "structure_is_from": "the Materials Project"}, {"formula": "Na2Se2O5", "space_group": "C2/c", "share_of_atoms": 0.204, "formation_energy_eV_per_atom": -1.337, "structure_is_by_analogy": true}, {"formula": "SeO2", "space_group": "P4_2/mbc", "share_of_atoms": 0.136, "formation_energy_eV_per_atom": -0.753, "structure_is_from": "the Materials Project"}], "energy_above_that_mixture_meV_per_atom": -17}, "notes_on_the_results": {"notes": ["Through its 8 O, Na shares edges with 2 Na, 2 Nb and 4 Se. Through its 6 O, Nb shares edges with 2 Na, and corners with 2 Nb (Nb–O–Nb 140°) and 4 Se. Through its 3 O, Se shares edges with 2 Na, and corners with 2 Nb.", "The strongest bonds, judged by their lengths, form layers, and the shortest contact between those is Se–O at 2.84 Å.", "The relaxed crystal is itself among the listed phases, one from the Materials Project, and the Materials Project or the COD lists a sample in its space group.", "No moments survive from a start with parallel spins.", "The band gap is indirect, from the zone-boundary point k = (1, 0, 0) to the zone-boundary point k = (0.5, 0.5, 0). The least direct gap lies at the zone-boundary point k = (1, 0, 0). Here k is in the reciprocal axes of the conventional cell."]}, "run_times": {"relaxation_and_ground_state": ["r²SCAN+rVV10 single point (22 atoms, 36 k-points, spin-polarised): 45 s on 4 vCPUs (AMD EPYC).", "r²SCAN+rVV10 relaxation, 2 runs (22 atoms): 15 s (128 k-points, 2 steps) and 18 s (36 k-points, 9 steps) on 16 vCPUs (AMD EPYC).", "r²SCAN+rVV10 single point with band energies, 2 runs (22 atoms, 36 k-points): 10 s (bands at 20 k-points) and 16 s (bands at 53 k-points) on 16 vCPUs (AMD EPYC).", "Together these used 19 vCPU-minutes."]}}